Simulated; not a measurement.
{"material": "amorphous SiO₂/largely crystalline HfO₂ with an oxide layer of Ra", "family": "dipole layers between amorphous silica and largely crystalline hafnia", "design": {"dopant": "Ra", "codopant": null, "share": 50}, "added_cations_1e14_per_cm2": {"Ra": 7.26}, "method": "Learned potentials made this structure. NEP89 quenched the two films, and PET-MAD relaxed them, and then, with every mass set to 25 u, melted the middle of the stack at 5000 K, held it at 3200 K for 4.5 ps, cooled it to 1400 K in 9 ps and then to 100 K, and relaxed it. r²SCAN at 500 eV (PAW, Γ point, dipole correction) then relaxed it for up to 12 steps, towards 0.12 eV/Å. Atoms tagged 0 stayed where the potentials put them, and those tagged 2 moved as one body. The undoped stacks' and crystalline oxides' values were calculated beforehand in the DFT code, with the same PAW files. A threshold shift is the vacuum step of a blank, which is the same stack with a layer of HfO₂, less this stack's.", "check_against_measurements": "This method missed its check: for six elements, differences between mean shifts were 0.32 V off, where 0.25 was allowed and predicting no change gives 0.44. That supports a large change's direction, and not its size. The other quantities are unchecked. No measured shift was compared for Ra.", "limits": "There is no silicon channel, gate metal or fixed charge, and the layer was put at the interface by hand. The potentials have no explicit long-range electrostatics. PET-MAD's energies favour large dipoles more than r²SCAN's do, so it probably exaggerates differences between layers. The slab's free faces can set its gap. The melt's height is fixed by an assumed volume for each oxide, which the added thickness mostly repeats.", "note": "This is one small glass. Its step scatters from glass to glass by 0.6 to 1.2 V, depending on the layer, so only the mean of many is a prediction. A state's shares are as the DFT code divides it among the atoms, and another division would give other shares.", "zero_of_the_shifts": "The blank only adds HfO₂ to HfO₂, which should shift nothing, yet its vacuum step lies 0.26 ± 0.05 V from that of the stack with no layer, for an unknown cause. So the zero of these shifts is unsure by about that much, and those from the blank were mostly more negative than the measured ones.", "threshold_shift_of_all_cells_V": {"mean": -1.057, "standard_error": 0.083, "cells": 127, "mean_from_the_stack_with_no_layer": -0.793}, "r2SCAN": {"vacuum_step_hafnia_less_silica_eV": 0.825, "slab_gap_eV": 2.843, "highest_filled_state_shares": {"O": 0.94, "Si": 0.0, "Hf": 0.04, "Ra": 0.02}, "lowest_empty_state_shares": {"O": 0.63, "Si": 0.34, "Hf": 0.0, "Ra": 0.02}, "threshold_shift_V": -1.88, "largest_force_left_eV_per_angstrom": 0.107, "dopants": {"Ra": {"effective_coordination_number": 6.0, "oxygen_bond_angstrom": 2.791, "share_of_its_oxygens_on_Si": 0.21, "share_of_its_oxygens_on_Hf": 0.85}}, "Si_O_Si_bridges": 43, "oxygens_on_one_Si": 9, "O_O_bonds": 0}, "structure_from_the_learned_potentials": {"cell_angstrom": [10.5, 10.5, 30.0], "elements": "O Si O O O Si Si Si Si O O Si O O Si O O Si O O O Si O O O O O Si Si Si O O O O O Si O Si O Si O O O Si Si O O O Si Si O O Si O Si O O O O O O Si O O Si O O O O O O Si Hf O O Hf O Hf O Hf O O Hf O Hf O O O O O Hf Hf Hf O O Hf O O O Hf O Hf O Hf O O O O Hf Hf Hf Hf O Hf O O O Hf O O O O O Hf O Hf O O O O Hf O O O O Hf O O O O O Hf O O O Ra O Ra Ra O O O Ra Ra Ra Ra O O O Ra", "tags": "0001011010000111101011011110001101000101110000011001111010000110010101112222112111222211111122212211222211112211122221122121221111122111212222111111111111111111", "positions_angstrom": [[9.705, 2.914, 5.256], [5.353, 4.503, 6.666], [2.316, 9.972, 5.78], [6.643, 3.683, 10.7], [0.91, 6.389, 7.596], [8.379, 8.124, 11.875], [4.765, 7.094, 9.493], [0.956, 6.766, 5.997], [0.455, 6.826, 11.213], [6.154, 0.969, 7.862], [7.594, 1.298, 5.694], [10.492, 2.656, 8.406], [0.578, 3.699, 7.31], [8.005, 1.445, 10.28], [7.586, 2.527, 11.395], [1.162, 7.277, 9.822], [2.272, 9.983, 10.084], [9.18, 1.547, 6.032], [4.949, 9.957, 10.148], [6.654, 5.392, 6.287], [1.156, 3.716, 11.653], [3.577, 9.366, 10.855], [1.204, 1.643, 8.784], [9.314, 8.351, 18.315], [9.924, 5.574, 11.027], [6.746, 1.98, 12.603], [5.775, 8.036, 8.716], [7.882, 5.614, 7.293], [3.874, 9.891, 6.317], [2.011, 6.292, 8.782], [10.046, 7.934, 11.952], [7.787, 7.485, 10.487], [5.508, 2.968, 6.149], [1.698, 6.238, 12.098], [10.183, 0.298, 5.683], [0.75, 9.684, 6.246], [4.953, 0.424, 5.614], [7.392, 8.113, 9.053], [9.308, 1.839, 7.631], [2.353, 4.853, 11.442], [10.224, 0.003, 10.146], [3.699, 4.448, 12.116], [0.666, 5.363, 5.174], [6.073, 1.426, 6.296], [3.725, 6.947, 6.479], [9.153, 5.271, 6.448], [5.13, 4.514, 8.288], [2.454, 5.08, 9.758], [10.131, 3.977, 11.141], [10.303, 4.247, 5.989], [4.221, 5.457, 6.022], [9.92, 3.393, 9.679], [1.056, 0.07, 9.206], [8.241, 9.747, 11.681], [6.3, 4.552, 9.406], [3.804, 10.355, 7.881], [8.943, 3.288, 12.022], [2.442, 7.147, 5.543], [4.506, 8.368, 6.242], [0.769, 9.697, 7.879], [0.193, 8.203, 5.78], [8.626, 10.466, 10.259], [7.975, 9.607, 9.026], [7.91, 7.113, 7.943], [4.909, 0.551, 8.831], [3.755, 7.713, 10.541], [7.689, 4.542, 8.514], [4.465, 1.854, 9.621], [3.37, 6.848, 8.076], [3.438, 9.611, 12.404], [7.604, 7.484, 13.081], [8.028, 2.953, 18.2], [0.984, 6.587, 24.388], [0.976, 2.584, 22.82], [0.984, 5.11, 23.004], [4.482, 1.333, 24.4], [7.919, 2.719, 19.814], [5.723, 9.617, 17.287], [2.734, 5.436, 24.82], [0.964, 10.003, 20.58], [4.815, 4.558, 17.587], [2.253, 8.647, 17.53], [6.232, 3.996, 23.294], [6.234, 0.184, 24.826], [0.981, 1.33, 24.4], [7.98, 10.363, 23.006], [9.213, 6.678, 20.701], [10.159, 10.004, 15.942], [2.862, 9.339, 21.27], [7.51, 10.217, 16.592], [6.466, 5.69, 17.435], [2.959, 0.078, 17.919], [7.983, 6.586, 24.39], [4.479, 7.833, 22.812], [0.982, 10.365, 22.998], [0.73, 6.084, 20.938], [2.731, 2.626, 24.774], [7.978, 2.586, 22.814], [4.145, 9.935, 16.189], [9.395, 10.392, 17.66], [6.235, 7.876, 24.768], [7.982, 1.334, 24.398], [4.483, 10.361, 23.011], [2.732, 3.994, 23.298], [6.773, 2.769, 17.235], [7.931, 10.264, 19.357], [2.768, 1.948, 17.108], [6.317, 4.495, 21.21], [6.232, 9.248, 23.296], [9.731, 9.25, 23.284], [8.177, 0.993, 20.953], [4.681, 2.634, 16.758], [0.441, 7.053, 16.117], [4.483, 6.58, 24.395], [2.726, 7.879, 24.765], [9.725, 2.63, 24.776], [7.978, 7.836, 22.805], [0.703, 7.485, 18.005], [2.46, 4.849, 21.037], [9.733, 5.441, 24.818], [4.482, 5.11, 23.005], [9.247, 2.043, 17.625], [9.733, 7.881, 24.755], [4.649, 10.301, 20.682], [4.479, 2.582, 22.815], [2.731, 9.247, 23.29], [10.149, 1.203, 20.733], [9.559, 9.332, 21.204], [9.89, 4.346, 21.14], [5.008, 1.022, 18.02], [8.066, 8.271, 20.183], [9.734, 0.186, 24.816], [6.233, 5.434, 24.818], [6.043, 1.147, 20.99], [4.542, 9.257, 18.961], [8.061, 4.992, 20.435], [2.728, 0.184, 24.819], [6.24, 8.96, 21.122], [7.982, 5.113, 23.003], [0.985, 7.835, 22.801], [6.229, 2.627, 24.769], [9.73, 3.998, 23.299], [2.953, 0.863, 19.872], [0.796, 0.019, 18.615], [5.609, 5.89, 10.145], [2.041, 8.797, 14.82], [0.869, 5.702, 18.952], [4.576, 3.125, 20.088], [4.13, 1.781, 12.187], [5.168, 2.608, 14.919], [7.128, 5.426, 15.65], [6.066, 7.621, 17.059], [8.592, 7.751, 15.503], [5.842, 5.444, 13.399], [0.967, 3.004, 19.235], [4.227, 6.882, 20.344], [8.185, 4.613, 18.322], [6.961, 6.586, 19.444], [1.099, 7.973, 20.086], [7.822, 1.789, 14.931]]}, "structure_after_r2SCAN": {"cell_angstrom": [10.5, 10.5, 30.0], "elements": "O Si O O O Si Si Si Si O O Si O O Si O O Si O O O Si O O O O O Si Si Si O O O O O Si O Si O Si O O O Si Si O O O Si Si O O Si O Si O O O O O O Si O O Si O O O O O O Si Hf O O Hf O Hf O Hf O O Hf O Hf O O O O O Hf Hf Hf O O Hf O O O Hf O Hf O Hf O O O O Hf Hf Hf Hf O Hf O O O Hf O O O O O Hf O Hf O O O O Hf O O O O Hf O O O O O Hf O O O Ra O Ra Ra O O O Ra Ra Ra Ra O O O Ra", "tags": "0001011010000111101011011110001101000101110000011001111010000110010101112222112111222211111122212211222211112211122221122121221111122111212222111111111111111111", "positions_angstrom": [[9.705, 2.914, 5.256], [5.353, 4.503, 6.666], [2.316, 9.972, 5.78], [6.674, 3.675, 10.714], [0.91, 6.389, 7.596], [8.404, 8.103, 11.874], [4.802, 7.119, 9.562], [0.956, 6.766, 5.997], [0.482, 6.839, 11.2], [6.154, 0.969, 7.862], [7.594, 1.298, 5.694], [10.492, 2.656, 8.406], [0.578, 3.699, 7.31], [8.022, 1.451, 10.319], [7.626, 2.543, 11.441], [1.181, 7.3, 9.803], [2.28, 9.99, 10.074], [9.18, 1.547, 6.032], [4.981, 9.959, 10.116], [6.654, 5.392, 6.287], [1.178, 3.718, 11.65], [3.605, 9.427, 10.857], [1.204, 1.643, 8.784], [9.52, 8.574, 18.313], [9.952, 5.59, 10.98], [6.86, 2.024, 12.7], [5.791, 8.02, 8.717], [7.882, 5.614, 7.293], [3.874, 9.891, 6.317], [2.011, 6.292, 8.782], [10.072, 7.95, 11.917], [7.82, 7.476, 10.473], [5.508, 2.968, 6.149], [1.715, 6.236, 12.076], [10.183, 0.298, 5.683], [0.75, 9.684, 6.246], [4.953, 0.424, 5.614], [7.41, 8.116, 9.061], [9.308, 1.839, 7.631], [2.381, 4.854, 11.443], [10.219, -0.0, 10.133], [3.738, 4.465, 12.091], [0.666, 5.363, 5.174], [6.073, 1.426, 6.296], [3.725, 6.947, 6.479], [9.153, 5.271, 6.448], [5.13, 4.514, 8.288], [2.44, 5.076, 9.746], [10.165, 3.999, 11.129], [10.303, 4.247, 5.989], [4.221, 5.457, 6.022], [9.935, 3.408, 9.665], [1.059, 0.07, 9.218], [8.238, 9.724, 11.673], [6.296, 4.537, 9.427], [3.804, 10.355, 7.881], [8.991, 3.318, 12.017], [2.442, 7.147, 5.543], [4.506, 8.368, 6.242], [0.769, 9.697, 7.879], [0.193, 8.203, 5.78], [8.618, 10.464, 10.276], [7.976, 9.618, 9.019], [7.91, 7.113, 7.943], [4.909, 0.551, 8.831], [3.765, 7.766, 10.548], [7.689, 4.542, 8.514], [4.485, 1.859, 9.62], [3.37, 6.848, 8.076], [3.491, 9.697, 12.396], [7.666, 7.445, 13.081], [8.196, 3.176, 18.25], [1.18, 6.821, 24.445], [1.172, 2.819, 22.877], [1.18, 5.344, 23.062], [4.678, 1.567, 24.458], [8.082, 2.928, 19.856], [5.905, 9.81, 17.283], [2.929, 5.67, 24.878], [1.142, 10.225, 20.619], [5.003, 4.838, 17.656], [2.36, 8.938, 17.544], [6.427, 4.23, 23.351], [6.43, 0.419, 24.884], [1.176, 1.564, 24.457], [8.176, 10.598, 23.063], [9.42, 6.906, 20.76], [10.329, 10.362, 15.917], [3.038, 9.589, 21.33], [7.691, 10.433, 16.602], [6.702, 5.894, 17.484], [3.17, 0.329, 17.932], [8.178, 6.82, 24.448], [4.674, 8.068, 22.87], [1.178, 10.599, 23.056], [0.944, 6.294, 20.969], [2.926, 2.861, 24.832], [8.173, 2.82, 22.872], [4.329, 10.094, 16.178], [9.583, 10.609, 17.676], [6.43, 8.11, 24.825], [8.177, 1.569, 24.456], [4.679, 10.595, 23.069], [2.928, 4.228, 23.356], [6.947, 3.045, 17.264], [8.139, 10.489, 19.393], [2.954, 2.212, 17.132], [6.511, 4.751, 21.259], [6.428, 9.482, 23.353], [9.927, 9.485, 23.342], [8.339, 1.215, 20.998], [4.855, 2.922, 16.798], [0.614, 7.236, 16.17], [4.678, 6.815, 24.453], [2.922, 8.113, 24.823], [9.92, 2.864, 24.834], [8.174, 8.07, 22.863], [0.889, 7.685, 18.048], [2.67, 5.066, 21.121], [9.929, 5.675, 24.876], [4.677, 5.344, 23.062], [9.395, 2.259, 17.647], [9.928, 8.115, 24.813], [4.834, 10.48, 20.722], [4.674, 2.816, 22.872], [2.926, 9.481, 23.348], [10.314, 1.413, 20.829], [9.75, 9.537, 21.258], [10.086, 4.569, 21.194], [5.201, 1.252, 17.94], [8.282, 8.494, 20.212], [9.929, 0.42, 24.873], [6.428, 5.669, 24.876], [6.211, 1.343, 21.039], [4.752, 9.496, 18.971], [8.264, 5.221, 20.496], [2.923, 0.418, 24.876], [6.465, 9.171, 21.169], [8.177, 5.347, 23.06], [1.18, 8.069, 22.859], [6.425, 2.861, 24.827], [9.926, 4.232, 23.357], [3.186, 1.078, 19.878], [0.951, 0.294, 18.675], [5.617, 5.882, 10.16], [2.121, 9.002, 14.916], [1.071, 5.907, 19.0], [4.71, 3.349, 20.162], [4.247, 1.827, 12.424], [5.231, 2.999, 14.922], [7.356, 5.595, 15.71], [6.316, 7.822, 17.078], [8.732, 7.976, 15.472], [5.987, 5.264, 13.536], [1.074, 3.18, 19.241], [4.561, 7.017, 20.454], [8.416, 4.823, 18.379], [7.198, 6.812, 19.483], [1.274, 8.201, 20.127], [8.151, 2.023, 15.045]]}, "run_times": ["melt and quench of 2 cells with the learned potential PET-MAD, 64 runs (160 atoms): 1,939 to 7,159 s each on 4 vCPUs (AMD EPYC, Intel Xeon).", "r²SCAN relaxation, 127 runs (160 atoms): 325 to 2,593 s each on 16 vCPUs (AMD EPYC, Intel Xeon).", "HSE06 single point, 4 runs (160 atoms): 514 to 801 s each on 16 vCPUs (AMD EPYC, Intel Xeon)."]}